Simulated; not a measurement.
{"formula": "Na3PuO4(OH)2", "space_group": "Fdd2", "property": "relaxed structure and formation energy", "method": {"name": "r²SCAN+U (U = 1 eV on Pu)", "program": "dft", "known_error": "On 18 oxides and halides of Np and Pu in our tests, each left out of the fit of its elements' energies, it missed measured formation enthalpies by 0.04 eV per atom on average, but, partly against estimated enthalpies, it put some halides 0.05 to 0.27 too low."}, "notes": ["A learned potential took the relaxation's first steps, and DFT finished it. No distortion of lower symmetry was looked for, except any that an order of spins or orbitals brings, so the crystal may be unstable against one.", "The values with spin–orbit coupling rest on a further run, with no atom moved and the spins started along c. All the others leave it out.", "The hull is built from a list of measured and predicted phases of these elements, in the same method. Most of those were relaxed by a learned potential and then loosely by DFT, which in a few left the potential's cell as it was.", "The energies of the metals with a U, and of O₂, F₂ and Cl₂, each have a shift that is fitted to measured formation enthalpies.", "The density takes Pu's mass number as 244.", "A label such as Na1 counts that element's sites, in the structure's order.", "The formation energy is relative to bcc Na, Pu's fitted energy, O₂'s fitted energy and H₂ molecules.", "Our list of phases has no other structure of this formula, so none was compared.", "The moments on plutonium are the spins alone, without the orbital moment, which opposes the spin and is usually as large or larger. The real moments on plutonium, and their order, may be quite different, or they may vanish.", "Plutonium has no stable isotope, so this crystal is radioactive.", "The formation energy isn't corrected for spin–orbit coupling.", "In our tests on NpO₂ and PuO₂, the gap in r²SCAN+U was 0.9 to 1.4 eV too narrow (against the measured gaps in McCleskey et al., J. Appl. Phys. 113, 013515, 2013).", "With spin–orbit coupling a gap in r²SCAN+U is usually too narrow, so it needn't be nearer the real one than the gap without.", "r²SCAN+U can choose the wrong magnetic order, or give one to a crystal that really has none."], "caution": "Some of these results are doubtful; see the notes after them.", "values": {"formation_energy_eV_per_atom": -1.944, "energy_above_hull_meV_per_atom": 2, "band_gap_eV": 2.43, "gap_is_direct": false, "least_direct_gap_eV": 2.57, "density_g_per_cm3": 4.54, "volume_Å3_per_atom": 12.53, "magnetic_order": "ferromagnetic", "kind_of_order_is_decided_in_this_method": false, "net_moment_μB_per_formula_unit": 1.0, "band_gap_with_spin_orbit_eV": 2.04, "dimensions_of_bonding": 3, "is_polar": true, "nearest_neighbours_Å": {"O–H": 0.97, "Pu–O": 1.89, "Na–O": 2.26}, "neighbours": {"Na1": "6 O (2 at 2.38, 2 at 2.39 and 2 at 2.46 Å)", "Na2": "4 O at 2.26 to 2.33 Å [NaO₄, with angles of 90 to 130°; 1 more O at 3.06 Å]", "Pu": "6 O (4 at 1.89 and 2 at 2.31 Å) [PuO₆ octahedron, uneven bonds, angles 87 to 93°]", "O1": "1 H at 0.97 Å, 2 Na at 2.27 and 2.39 Å and 1 Pu at 2.31 Å", "O2": "1 Pu at 1.89 Å and 3 Na (1 at 2.26, 1 at 2.30 and 1 at 2.38 Å)", "O3": "1 Pu at 1.89 Å and 2 Na at 2.33 and 2.46 Å", "H": "1 O at 0.97 Å, facing 1 O at 2.04 Å (O–H···O 173°)"}, "shortest_distances_of_other_pairs_Å": {"Na–Na": 3.24, "Na–Pu": 3.4}, "lowest_mixture_of_other_formulas": [{"formula": "Na4PuO4(OH)3·2H2O", "space_group": "P-1", "share_of_atoms": 0.5, "formation_energy_eV_per_atom": -1.651, "structure_is_from": "the Materials Project"}, {"formula": "Na2PuO4", "space_group": "Pbam", "share_of_atoms": 0.333, "formation_energy_eV_per_atom": -2.438, "structure_is_by_analogy": true}, {"formula": "Na5PuO6", "space_group": "C2/m", "share_of_atoms": 0.143, "formation_energy_eV_per_atom": -2.155, "structure_is_by_analogy": true}, {"formula": "O2", "share_of_atoms": 0.024}], "energy_above_that_mixture_meV_per_atom": 2}, "structure": {"cell": {"a": 5.92, "b": 19.962, "c": 10.179}, "sites": [["Na", "8a", 0, 0, 0], ["Na", "16b", -0.0033, 0.0909, 0.658], ["Pu", "8a", 0, 0, 0.335], ["O", "16b", 0.0575, 0.1793, 0.0976], ["O", "16b", 0.107, 0.1977, 0.7152], ["O", "16b", 0.1095, 0.198, 0.4536], ["H", "16b", 0.0049, 0.1376, 0.1356]], "relaxed_in": "r²SCAN+U (U = 1 eV on Pu)", "before_relaxation": {"source": "a guess, made by putting other elements into another crystal's structure, and relaxing or resizing it with learned potentials", "space_group": "Fdd2", "cell": {"a": 5.975, "b": 20.156, "c": 10.136}, "sites": [["Na", "8a", 0, 0, 0], ["Na", "16b", 0.0082, 0.0884, 0.6609], ["Pu", "8a", 0, 0, 0.3366], ["O", "16b", 0.0582, 0.1805, 0.0965], ["O", "16b", 0.1071, 0.1983, 0.7189], ["O", "16b", 0.1136, 0.1985, 0.453], ["H", "16b", 0.0229, 0.1373, 0.134]]}}, "notes_on_the_results": {"notes": ["Another state ties with parallel spins, which are shown by convention.", "The lowest orders that were compared lie within 1 meV per magnetic atom of each other, so in this method the crystal would order only below about 10 K, if at all, unless other pairs of spins couple more strongly.", "Through its 6 O, Na1 shares edges with 3 Pu, and corners with 8 Na (Na–O–Na 101 to 115°). Through its 4 O, Na2 shares corners with 6 Na (Na–O–Na 90 to 115°) and 4 Pu. Through its 6 O, Pu shares edges with 3 Na, and corners with 8 Na.", "The magnetic order is undecided, since the lowest states are too close to rank with confidence.", "Occupations of the f shells' natural orbitals, out of 1 for each spin, with U = 1 eV on Pu: Pu, majority 0.99, 0.58 × 2, 0.31, 0.25, 0.21, 0.19 and minority 0.48 × 2, 0.23, 0.22, 0.20, 0.19, 0.00. These 5f orbitals are found without spin–orbit coupling, which would mix them, so the real states are combinations of them.", "The electrons with a U may settle in several states, and this is the lowest that a search found in this cell.", "The band gap runs from the top of the valence bands at a point near k = (0, 0.89, 0) in the minority spin to the bottom of the conduction bands at the zone-boundary point k = (0, 1, 1) in the other. The least direct gap within one spin lies at a point near k = (0.11, 1, 1). Here k is in the reciprocal axes of the conventional cell."]}, "run_times": {"relaxation_and_ground_state": ["The learned potential PET-OMat, first guess at the structure, which DFT may not use (24 atoms): 8 s on 4 vCPUs (Intel Xeon).", "r²SCAN+U single point, 8 runs (24 atoms): from 20 s (32 k-points, light settings) to 46 s (32 k-points, spin-polarised) on 4 vCPUs, summing to 5.2 min.", "r²SCAN+U single point, 8 runs (spin-polarised): from 17 s (24 atoms, 4×4×4 k-mesh, light settings) to 74 s (48 atoms, 32 k-points, light settings) on 16 vCPUs, summing to 6.5 min.", "r²SCAN+U search for the lowest filling of the orbitals, 2 runs (24 atoms, 15 k-points, spin-polarised, light settings): 33 to 35 s each on 4 vCPUs (Intel Xeon).", "r²SCAN+U relaxation (24 atoms, 32 k-points, spin-polarised, 8 steps): 4.1 min on 16 vCPUs (Intel Xeon).", "r²SCAN+U single point with band energies, 4 runs (24 atoms, spin-polarised): from 16 s (20 k-points, bands at 14 k-points) to 61 s (135 k-points, bands at 7 k-points) on 16 vCPUs, summing to 3.0 min.", "r²SCAN+U+SOC single point with band energies, 2 runs (24 atoms, 20 k-points): 1.9 min (bands at 14 k-points) and 9.3 min (with a search for the band edges over many further k-points) on 16 vCPUs (Intel Xeon).", "Together these used 7.0 vCPU-hours."]}}